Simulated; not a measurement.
{"fragment": "CH3CHC", "formula": "C3H4", "face": "Ru(0001)", "about": "Part of a network of reactions for the thermal atomic layer deposition of Ru on itself. The slab was cut from the crystal at rev-vdW-DF2's lattice (a = 2.711, c = 4.276 Å), and is 6.4 Å thick, with its lowest 50% of atoms held. In rev-vdW-DF2's tests of this slab with Cl, CO and an adatom, a finer k-mesh than the energies' moved an energy of adsorption by up to 0.01 eV (0.5%), a wider cell (where the site was the same) by 0.01 eV (0.6%), and more held layers by 0.07 eV (3.3%), where the percentages are of those energies' mean size.", "method": "Plane-wave PAW DFT. rev-vdW-DF2 made the structures and vibrations, from starts that learned potentials proposed, and r²SCAN+rVV10, optB88-vdW and RPBE are single points on those structures. optB88-vdW is close kin to rev-vdW-DF2, so their agreement shows little, and RPBE has no dispersion, so it binds large fragments too weakly. A star marks what is adsorbed. Each fragment is alone in its cell on a clean face, where a film that grows is crowded and rough. Energies are electronic, with no zero-point energy unless they say so. The slab is Ru64, with its lowest 32 atoms held, in a cell of 1.02 nm² by 25 Å, with a dipole correction. Its k-mesh is 2×2 shifted for structures and 3×3 shifted for energies, which are extrapolated from a Gaussian smearing of 0.2 eV. Each energy had a search for lower electronic states. rev-vdW-DF2's also tested for a magnet, and the other methods have spin only where it found one. Free molecules and solids were relaxed in rev-vdW-DF2 too, in cells and meshes of their own, and each method has one cutoff for them and the slab. Atoms count as bonded within 1.22 times the sum of their covalent radii plus 0.1 Å, and hollows of different stacking aren't told apart. Wavenumbers are with the slab held still, so by the reduced mass the stretch of a bond to one of its atoms is too low, by up to about half where that atom is much the lighter.", "search": "The learned potential PET-MAD relaxed 48 starts, which were made by docking it at random sites. It then tried 32 changes to the lowest. Another learned potential relaxed 96 more starts. DFT relaxed 3 of the proposed structures.", "known_errors": ["Against 9 binding energies of H, O and small molecules on Ru, Rh and Ir, derived from measurements, the mean absolute error was 0.33 eV (29% of the mean size) in rev-vdW-DF2, 0.49 (43%) in r²SCAN+rVV10, 0.33 (29%) in optB88-vdW and 0.29 (25%) in RPBE. In rev-vdW-DF2, all of them were too strong. RPBE's error is mostly that of NH₃ and two alkanes, which it binds too weakly or not at all. In rev-vdW-DF2, 7 differences between them of over 0.2 eV (0.61 on average) were 25% off, and 100% had the right sign. So rev-vdW-DF2 missed our pass mark (0.2 eV and 25%, with differences under 50% off and 85% right in sign). Trends between faces are barely tested. No measured case had a halogen, a precursor or a large ligand, or was on Mo or a compound.", "A random 75 early fragments were searched again, about three times as hard and from another seed. In rev-vdW-DF2 that found a state over 0.1 eV lower (3% of a mean formation energy) in 6 of them, by at most 0.8 eV. The larger ones among them had had about 50 to 65 starts on PET-MAD, where later ones have 112."], "formation_energy_eV": {"reaction": "3 CH4(g) → CH3CHC* + 4 H2(g)", "rev-vdW-DF2": 1.75, "r²SCAN+rVV10": 1.93, "optB88-vdW": 1.8, "RPBE": 2.8, "range": "1.05 eV, 51% of their mean size (0.18 eV without RPBE)", "signs": "agree"}, "in_rev-vdW-DF2": {"bonded": "C to 3 Ru; C to 1 Ru", "bonds_to_the_slab_Å": {"C1–Ru(s)": [2.01, 2.02, 2.09], "C2–Ru(s)": [2.29]}, "own_bonds_Å": {"C1–C2": 1.41, "C2–H3": 1.1, "C2–C4": 1.51, "C4–H5": 1.1, "C4–H6": 1.1, "C4–H7": 1.1}, "bader_charge_e": -0.5, "bader_charges_e": {"C1": -0.51, "C2": -0.09, "H3": 0.04, "C4": 0.03, "H5": 0.02, "H6": 0.02, "H7": -0.01}, "work_function_eV": {"clean": 5.3, "with_it": 4.89}, "d_band_centre_of_the_bonded_atoms_when_clean_eV": -1.46, "largest_move_of_a_slab_atom_Å": 0.11, "wavenumbers_cm-1": "87 115 202 260 283 382 474 562 783 898 995 1036 1202 1335 1350 1400 1425 2882 2942 2992 3001", "poses_and_their_eV_above_it_on_the_structures_mesh": [["C to 3 Ru; C to 1 Ru", 0.0], ["C to 3 Ru; C to 1 Ru", 0.27]], "structure_Å": "C1 0.00 0.00 1.28; C2 0.01 1.04 2.24; H3 0.98 1.28 2.69; C4 -1.18 1.41 3.08; H5 -1.18 0.84 4.03; H6 -1.17 2.48 3.33; H7 -2.14 1.19 2.57; Ru(s) -1.42 -0.76 0.08; Ru(s) 0.01 1.68 0.04; Ru(s) 1.43 -0.75 0.08"}, "run_times": ["a search for a fragment's poses with the learned potential PET-MAD (71 atoms): 154 s on 16 vCPUs (AMD EPYC).", "relaxations with a learned potential, and not DFT (71 atoms): 19 s on one shared H100.", "rev-vdW-DF2 relaxation of a slab, 4 runs (64 to 71 atoms): 29 to 114 s each on 16 vCPUs (AMD EPYC).", "rev-vdW-DF2 single point on a slab, with a search for lower electronic states, 3 runs (64 to 71 atoms): 18 to 319 s each on 16 vCPUs (AMD EPYC).", "r²SCAN+rVV10 single point on a slab, with a search for lower electronic states, 2 runs (64 to 71 atoms): 115 to 133 s each on 16 vCPUs (AMD EPYC).", "optB88-vdW single point on a slab, with a search for lower electronic states, 2 runs (64 to 71 atoms): 35 to 63 s each on 16 vCPUs (AMD EPYC).", "RPBE single point on a slab, with a search for lower electronic states, 2 runs (64 to 71 atoms): 31 to 44 s each on 16 vCPUs (AMD EPYC).", "rev-vdW-DF2 force constants of an adsorbate by finite differences in the DFT code, 2 runs (71 atoms): 185 to 323 s each on 16 vCPUs (AMD EPYC)."]}